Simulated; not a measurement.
{"formula": "Ca3AlP3", "space_group": "Pnma", "property": "point defect", "of": {"defect": "Li on Ca's site", "site": ["Ca", "4c", 0.2732, 0.25, 0.2902]}, "method": {"name": "DD-RSH-CAM supercell at one k-point, with the atoms held where r²SCAN left them after a search in PBEsol, and corrected for its size", "program": "VASP 6.6.1, with our DFT code for the band gap and the permittivities, and pydefect 0.10.1 for the correction", "known_error": "Four deep acceptors' levels were 0.4 to 1.2 eV deeper than measured."}, "notes": ["VASP then ran DD-RSH-CAM on four of the defect's structures and on the perfect cell, with the atoms held. Those are the states that were stable in r²SCAN or might become so, and the hybrid hasn't tested any other charge. The valence-band top is the perfect cell's highest level, moved by r²SCAN's step from its k-point to the true top, and the gap of 1.7 eV is DD-RSH-CAM's by our DFT code. DD-RSH-CAM's share of exact exchange falls from 100% at short range to 13% at long range, which is the inverse of the crystal's electronic permittivity, and is half way between at 0.4 Å.", "This Li has no valence electron left to give once the defect's charge is −1, so at +1 the further holes are on the host's atoms. Only the nearest neighbours are listed, so longer bonds may be left out.", "The remaining notes are on the crystal's structure and ground state.", "The gap in r²SCAN is typically 20 to 30% too narrow, by our tests."], "caution": "Some of these results are doubtful; see the notes after them.", "structure": {"cell": {"a": 11.985, "b": 4.072, "c": 13.081}, "sites": [["Ca", "4c", 0.0716, 0.25, 0.1043], ["Ca", "4c", 0.2732, 0.25, 0.2902], ["Ca", "4c", 0.3548, 0.25, 0.001], ["Al", "4c", 0.0568, 0.25, 0.7027], ["P", "4c", 0.0414, 0.25, 0.3506], ["P", "4c", 0.0976, 0.25, 0.8822], ["P", "4c", 0.24, 0.25, 0.6271]], "relaxed_in": "r²SCAN", "starting_structure": "a calculated one from the Alexandria database"}, "values": {"host_band_gap_eV": 1.73, "stable_charges": [1, -1], "further_charges_may_be_stable": true, "transition_levels": [{"charges": "+1/-1", "above_valence_band_eV": 0.39, "below_conduction_band_eV": 1.35}]}, "ground_state": {"method": "r²SCAN", "program": "our DFT code", "energy_above_hull_meV_per_atom": 0, "magnetic_order": "none"}, "notes_on_the_results": {"notes": ["Charges from +1 to −1 were calculated, in a supercell of 84 atoms whose images lie 12.0 Å apart. There, at one mean-value k-point, away from Γ, VASP relaxed eleven defect structures with PBEsol, and then, with r²SCAN, the best at each charge that the defect held. A relaxation stops, often at its first step in the second functional, once it is predicted to gain under 4 meV more in the first or 8 meV in the second, and that gain is counted. One that runs out of steps may have up to 50 meV left. The size correction (after Kumagai and Oba) uses a static permittivity of 15.0 to 16.9 by axis. Of three sites it is on the one that is lowest at a charge of −1, by 0.10 and 0.43 eV in PBEsol. Its other charges were started only there, and on another site its levels may differ.", "As the Fermi level rises through the gap, the defect's charge goes from +1 to −1. (+1/−1) lies 0.39 eV above the valence-band top and 1.35 eV below the conduction-band bottom. It takes more than one electron at once, but there the charge 0 lies 0.03 eV higher, so near that a negative U isn't shown.", "Counting from the valence-band top, the study from r²SCAN's energies, in HSE06's gap of 1.6 eV, has (+1/0) unsettled at 0.09 eV; (0/−1) at 0.36 eV. That puts (0/−1) 1.20 eV below HSE06's conduction-band bottom. That study's energy at a charge of 0 isn't plain r²SCAN's, whose self-interaction tends to spread a carrier. The trapped hole's energy is taken from its orbital, as calculated in the same structure without that carrier.", "At a charge of −1, it has 5 P at 2.72 to 3.05 Å, 2 Al at 2.99 to 3.03 Å and 1 Ca at 3.31 Å, where Ca had 5 P at 2.83 to 2.95 Å, 2 Al at 3.10 Å and 1 Ca at 3.43 Å. At a charge of +1, it has 5 P at 2.56 to 2.77 Å, 1 Ca at 2.95 Å and 2 Al at 3.05 Å, where Ca had 5 P at 2.83 to 2.95 Å, 2 Al at 3.10 Å and 1 Ca at 3.43 Å, and lies 0.5 Å off the site, and 2 P atoms have moved 0.9 Å towards the defect's site, and two P have formed a bond of 2.36 Å.", "With self-interaction taken out, the study in r²SCAN traps a hole 0.36 eV from the valence-band top, at a charge of 0. Methods can differ by half an eV or more on such a carrier, even on one structure.", "The remaining notes are on the crystal's structure and ground state.", "Learned potentials relaxed some other structures of this formula and put them higher, and DFT didn't calculate them, so one may still be lower."]}, "run_times": {"this_property": ["Our DFT code, r²SCAN DFPT permittivity and Born charges with their ground state (28 atoms, 40 k-points, further k-points of its own for the field's response): 75 s on 16 vCPUs (AMD EPYC).", "Our DFT code, RPA@r²SCAN dielectric matrix at one q-point with its ground state (28 atoms, 2 k-points, 2,663 empty bands, 100 eV screening cutoff): 98 s on 16 vCPUs (AMD EPYC).", "Our DFT code, DD-RSH-CAM single point (28 atoms, 24 k-points): 3.5 min on 32 vCPUs (Intel Xeon).", "Our DFT code, r²SCAN single point (28 atoms, 20 k-points): 18 s on 4 vCPUs (AMD EPYC).", "Our DFT code, HSE06 single point (28 atoms, 24 k-points): 2.5 min on 32 vCPUs (AMD EPYC).", "Our DFT code, r²SCAN single point with band energies (28 atoms, 32 k-points, bands at 4 k-points): 25 s on 4 vCPUs (AMD EPYC).", "Our DFT code, r²SCAN DFPT Γ-point phonons, permittivity and Born charges with their ground state (28 atoms, 40 k-points, further k-points of its own for the field's response): 2.8 min on 16 vCPUs (AMD EPYC).", "pydefect, finite-size charge corrections, 20 runs: 2 to 5 s each on 4 vCPUs, summing to 63 s.", "Its runs, timed or not, include those on the perfect crystal, and the semilocal search for the defect's structures."]}}